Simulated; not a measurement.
{"formula": "SnN2I2", "space_group": "C2/m", "property": "spin–orbit splittings at the band edges", "method": {"name": "r²SCAN with spin–orbit coupling", "program": "dft", "known_error": "In our tests on 11 semiconductors with no atom heavier than tellurium, r²SCAN's split-off energies were typically 5% under the measured ones (in Carrier and Wei, arXiv:cond-mat/0403409), while its gaps are usually too narrow, and its spin splittings have had only one test against measurement (Sakano et al., arXiv:1205.3005)."}, "notes": ["The bands, and so the gap, were made self-consistent with spin–orbit coupling, with no atom moved.", "The crystal has an inversion, which with time reversal keeps every level twofold, so no band's spins are split.", "Coordinates of k are in the reciprocal axes of the conventional cell.", "The remaining notes are on the crystal's structure and ground state.", "The gap in r²SCAN+rVV10 is typically 20 to 30% too narrow, by our tests.", "With spin–orbit coupling a gap in r²SCAN+rVV10 is usually too narrow, so it needn't be nearer the real one than the gap without."], "caution": "The crystal's structure or ground state is in some doubt; see the notes after the results.", "values": {"r²SCAN_gap_without_the_coupling_eV": 2.37, "r²SCAN_gap_with_the_coupling_eV": 2.2, "valence_top_at": "near k = (0.31, 0.08, 0.11)", "conduction_bottom_at": "zone-boundary point k = (0, 0, 0.5)", "valence_spin_splitting_meV": 0, "valence_spin_splitting_coefficient_α_eV_Å": 0, "conduction_spin_splitting_meV": 0, "conduction_spin_splitting_coefficient_α_eV_Å": 0}, "structure": {"cell": {"a": 7.693, "b": 4.467, "c": 9.96, "beta": 90.77}, "sites": [["Sn", "2a", 0, 0, 0], ["N", "4i", 0.07, 0, 0.5106], ["I", "4i", 0.3373, 0, 0.1881]], "relaxed_in": "r²SCAN+rVV10", "starting_structure": "a calculated one from the Alexandria database"}, "ground_state": {"method": "r²SCAN+rVV10", "program": "dft", "energy_above_hull_meV_per_atom": 16, "magnetic_order": "none"}, "notes_on_the_results": {"notes": ["Without the coupling, the conduction edge at the zone-boundary point k = (0, 0, 0.5) has three levels within 722 meV. With it, the second pair of levels there lies 693 meV higher than the first, and the third 1.04 eV higher. The closest fit to one threefold level has a split-off energy of 591 meV. That doesn't count as a value, since levels so far apart may be unrelated, and fit by chance.", "Without the coupling, the valence edge isn't a threefold level that lies clear of the other bands, so it gets no split-off energy.", "The remaining notes are on the crystal's structure and ground state.", "The crystal's relaxation moved far from the starting structure."]}, "run_times": {"this_property": ["r²SCAN single point, 2 runs (5 atoms): 10 s (50 k-points) and 21 s (243 k-points) on 4 vCPUs (Intel Xeon).", "r²SCAN single point with band energies, 2 runs (5 atoms, 50 k-points): 15 s (bands at 54 k-points) and 26 s (bands at 104 k-points) on 4 vCPUs (Intel Xeon).", "r²SCAN+SOC single point with band energies (5 atoms, 50 k-points, with a search for the band edges over many further k-points): 7 s on 16 vCPUs (Intel Xeon).", "Together these used 6.7 vCPU-minutes."]}}